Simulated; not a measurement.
{"formula": "CoMn2(PO4)3", "space_group": "P-1", "property": "Bader charges", "method": {"name": "r²SCAN+U (U = 2.3 eV on Co and 1.7 eV on Mn), with Bader's analysis of the density", "program": "our DFT code", "known_error": "In our tests on over 100 crystals, our DFT code's and VASP's mean charges of an element differed by 0.01 e in the median, and by about 0.3 e at most, in perchlorates, where our DFT code's match a calculation with all the electrons."}, "notes": ["Sites are numbered by element in the order of the structure's list, and are given only where an element's atoms differ by 0.05 e or more.", "A Bader charge is not an oxidation state: in a salt it's usually smaller, and in an alloy it also counts how the atoms share the space.", "Our own script averages the atoms' charges, and gives any maximum of the density on a bond between two like atoms of a non-metal or metalloid to those atoms.", "The remaining notes are on the crystal's structure and ground state.", "In our tests on oxides, the gap in r²SCAN with a U missed measured ones by 0.5 eV on average, and was about as often too wide as too narrow.", "r²SCAN+U can choose the wrong magnetic order, or give one to a crystal that really has none.", "With a U, an order of the d orbitals can distort a crystal far more than it really does."], "caution": "The crystal's structure or ground state is in some doubt; see the notes after the results.", "values": {"mean_charges_e": {"Co": 1.52, "Mn": 2.07, "P": 3.9, "O": -1.45}, "charges_of_unlike_sites_e": {"Mn1": 1.99, "Mn2": 2.14, "O1": -1.52, "O2": -1.46, "O3": -1.46, "O4": -1.42, "O5": -1.47, "O6": -1.4, "O7": -1.51, "O8": -1.43, "O9": -1.46, "O10": -1.4, "O11": -1.4, "O12": -1.42}, "mean_basin_volumes_Å3": {"Co": 10.8, "Mn": 7.1, "P": 2.8, "O": 14.7}}, "structure": {"cell": {"a": 8.214, "b": 8.401, "c": 8.422, "alpha": 118.94, "beta": 119.04, "gamma": 90.3}, "sites": [["Co", "1a", 0, 0, 0], ["Co", "1e", 0.5, 0.5, 0], ["Mn", "2i", 0.1381, 0.8545, 0.7119], ["Mn", "2i", 0.3584, 0.6424, 0.2843], ["P", "2i", 0.0474, 0.5451, 0.7972], ["P", "2i", 0.2498, 0.0378, 0.4963], ["P", "2i", 0.4601, 0.2552, 0.2192], ["O", "2i", 0.0263, 0.3929, 0.592], ["O", "2i", 0.0597, 0.7443, 0.8314], ["O", "2i", 0.0872, 0.0574, 0.3169], ["O", "2i", 0.1178, 0.4953, 0.1779], ["O", "2i", 0.1896, 0.0045, 0.6233], ["O", "2i", 0.2502, 0.5672, 0.9867], ["O", "2i", 0.2591, 0.1045, 0.0526], ["O", "2i", 0.3116, 0.8767, 0.3732], ["O", "2i", 0.3829, 0.8115, 0.8169], ["O", "2i", 0.4151, 0.2351, 0.6748], ["O", "2i", 0.4506, 0.4257, 0.1871], ["O", "2i", 0.4908, 0.6789, 0.5545]], "relaxed_in": "r²SCAN+U (U = 2.3 eV on Co and 1.7 eV on Mn)", "starting_structure": "a calculated one from the Materials Project"}, "ground_state": {"method": "r²SCAN+U", "program": "our DFT code", "energy_above_hull_meV_per_atom": 34, "magnetic_order": "ferrimagnetic", "kind_of_order_is_decided_in_this_method": false}, "notes_on_the_results": {"notes": ["The remaining notes are on the crystal's structure and ground state.", "The crystal's relaxation began in space group R-3c with 36 atoms in the primitive cell, and didn't keep that symmetry.", "The magnetic order is undecided, since the lowest states are too close to rank with confidence."]}, "run_times": {"this_property": ["Our DFT code, r²SCAN+U single point with Bader charges (72 atoms, 108 k-points, spin-polarised): 13 min on 32 vCPUs (AMD EPYC)."]}}